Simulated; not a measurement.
{"formula": "Ca4TiTa3N8", "space_group": "R-3m", "property": "relaxed structure and formation energy", "method": {"name": "r²SCAN", "program": "dft", "known_error": "On compounds other than oxides and halides in our tests, it missed measured formation enthalpies by 0.06 eV per atom and volumes by 1.6% on average. Its competing phases and elements may have used any of our builds. Put on one zero, their energies agreed within 0.13 meV per atom in nine of ten, but about one magnetic run in fifty ended in another state."}, "notes": ["A learned potential took the relaxation's first steps, and DFT finished it. No distortion of lower symmetry was looked for, except any that an order of spins or orbitals brings, so the crystal may be unstable against one.", "The values with spin–orbit coupling rest on a further run, with no atom moved. All the others leave it out.", "The hull is built from a list of measured and predicted phases of these elements, in the same method. Most of those were relaxed by a learned potential and then loosely by DFT, which in a few left the potential's cell as it was.", "In our tests the cohesive energies of 22 transition metals missed by 0.4 eV per atom on average, and a compound carries its elements' errors in proportion.", "The states at the Fermi level are averaged over about 0.1 eV.", "A label such as Ca1 counts that element's sites, in the structure's order.", "The formation energy is relative to fcc Ca, ω-Ti (lower in r²SCAN than its usual form), bcc Ta and N₂ molecules.", "Our list of phases has no other structure of this formula, so none was compared."], "structure": {"cell": {"a": 6.311, "c": 16.569}, "sites": [["Ca", "3a", 0, 0, 0], ["Ca", "9e", 0.5, 0, 0], ["Ti", "3b", 0, 0, 0.5], ["Ta", "9d", 0.5, 0, 0.5], ["N", "6c", 0, 0, 0.2376], ["N", "18h", 0.1657, 0.8343, 0.0969]], "relaxed_in": "r²SCAN", "before_relaxation": {"source": "a calculated one from the Alexandria database", "space_group": "R-3m", "cell": {"a": 6.346, "c": 16.665}, "sites": [["Ca", "3a", 0, 0, 0], ["Ca", "9e", 0.5, 0, 0], ["Ti", "3b", 0, 0, 0.5], ["Ta", "9d", 0.5, 0, 0.5], ["N", "6c", 0, 0, 0.2377], ["N", "18h", 0.1657, 0.8343, 0.0967]]}}, "values": {"formation_energy_eV_per_atom": -1.502, "energy_above_hull_meV_per_atom": 21, "cohesive_energy_eV_per_atom": 6.2, "band_gap_eV": 0.0, "states_at_fermi_level_per_eV_per_atom": 0.29, "unenhanced_sommerfeld_coefficient_mJ_per_K2_per_mol_of_atoms": 0.69, "density_g_per_cm3": 7.52, "volume_Å3_per_atom": 11.91, "magnetic_order": "none", "formation_energy_with_spin_orbit_eV_per_atom": -1.498, "band_gap_with_spin_orbit_eV": 0.0, "states_at_fermi_level_with_spin_orbit_per_eV_per_atom": 0.3, "dimensions_of_bonding": 3, "is_polar": false, "nearest_neighbours_Å": {"Ta–N": 2.15, "Ti–N": 2.17, "Ca–N": 2.42}, "neighbours": {"Ca1": "6 N at 2.42 Å [CaN₆ octahedron, angles 81 to 99°]", "Ca2": "6 N (2 at 2.42 and 4 at 2.43 Å) [CaN₆ octahedron, angles 81 to 99°]", "Ti": "6 N at 2.17 Å and 6 Ta at 3.16 Å [TiN₆ octahedron, angles 86 to 94°]", "Ta": "6 N (4 at 2.15 and 2 at 2.17 Å), 4 Ta at 3.16 Å and 2 Ti at 3.16 Å [TaN₆ octahedron, angles 86 to 94°]", "N1": "3 Ta at 2.17 Å and 3 Ca at 2.42 Å", "N2": "2 Ta at 2.15 Å, 1 Ti at 2.17 Å and 3 Ca (1 at 2.42 and 2 at 2.43 Å)"}, "shortest_distances_of_other_pairs_Å": {"Ca–Ca": 3.16, "Ca–Ti": 3.31, "Ca–Ta": 3.31}, "lowest_mixture_of_other_formulas": [{"formula": "Ca2TaN3", "space_group": "Cmc2_1", "share_of_atoms": 0.75, "formation_energy_eV_per_atom": -1.48, "structure_is_by_analogy": true}, {"formula": "TaN", "space_group": "P-62m", "share_of_atoms": 0.125, "formation_energy_eV_per_atom": -1.359, "structure_is_from": "the Materials Project"}, {"formula": "TiN", "space_group": "Fm-3m", "share_of_atoms": 0.125, "formation_energy_eV_per_atom": -1.943, "structure_is_from": "the Materials Project"}], "energy_above_that_mixture_meV_per_atom": 21}, "notes_on_the_results": {"notes": ["Through its 6 N, Ca1 shares edges with 6 Ca and 6 Ta, and corners with 6 Ti. Through its 6 N, Ca2 shares edges with 6 Ca, 2 Ti and 4 Ta, and corners with 6 Ta. Through its 6 N, Ti shares edges with 6 Ca and 6 Ta, and corners with 6 Ca. Through its 6 N, Ta shares edges with 6 Ca, 2 Ti and 4 Ta, and corners with 6 Ca.", "No lower state came from starting with parallel or opposed spins."]}, "run_times": {"relaxation_and_ground_state": ["The learned potential PET-MAD, first guess at the structure, which DFT may not use (16 atoms): 11 s on 4 vCPUs (AMD EPYC).", "r²SCAN single point, 5 runs (16 atoms): from 9 s (4×4×4 k-mesh, spin-polarised) to 22 s (6×6×6 k-mesh, spin-polarised, light settings) on 4 vCPUs (AMD EPYC), summing to 81 s.", "r²SCAN single point, 4 runs: from 15 s (16 atoms, 11×11×11 k-mesh) to 31 s (32 atoms, 108 k-points, spin-polarised, light settings) on 16 vCPUs (AMD EPYC), summing to 93 s.", "r²SCAN relaxation (16 atoms, 6×6×6 k-mesh, 6 steps): 12 s on 16 vCPUs (AMD EPYC).", "r²SCAN single point with band energies (16 atoms, 320 k-points, bands at 162 k-points): 13 s on 16 vCPUs (AMD EPYC).", "r²SCAN single point with density of states (16 atoms, 100 k-points, 800-point k-mesh for the density of states): 13 s on 16 vCPUs (AMD EPYC).", "r²SCAN+SOC single point with density of states (16 atoms, 100 k-points, 800-point k-mesh for the density of states): 25 s on 16 vCPUs (AMD EPYC).", "Together these used 48 vCPU-minutes."]}}